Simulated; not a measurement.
{"formula": "Mg2RhSi2", "space_group": "P4/mbm", "property": "Bader charges", "method": {"name": "r²SCAN, with Bader's analysis of the density", "program": "our DFT code", "known_error": "In our tests on over 100 crystals, our DFT code's and VASP's mean charges of an element differed by 0.01 e in the median, and by about 0.3 e at most, in perchlorates, where our DFT code's match a calculation with all the electrons."}, "notes": ["A Bader charge is not an oxidation state: in a salt it's usually smaller, and in an alloy it also counts how the atoms share the space.", "Our own script averages the atoms' charges, and gives any maximum of the density on a bond between two like atoms of a non-metal or metalloid to those atoms.", "Electrons between the atoms, as in an electride, count as an atom's unless the density has a maximum there."], "caution": "The crystal's structure or ground state is in some doubt; see the notes after the results.", "structure": {"cell": {"a": 6.244, "c": 4.132}, "sites": [["Mg", "4g", 0.1765, 0.6765, 0], ["Rh", "2b", 0, 0, 0.5], ["Si", "4h", 0.3666, 0.8666, 0.5]], "relaxed_in": "r²SCAN", "starting_structure": "a calculated one from the Open Quantum Materials Database"}, "values": {"mean_charges_e": {"Mg": 1.62, "Rh": -1.38, "Si": -0.93}, "mean_basin_volumes_Å3": {"Mg": 5.9, "Rh": 24.8, "Si": 22.0}}, "ground_state": {"method": "r²SCAN", "program": "our DFT code", "energy_above_hull_meV_per_atom": 34, "magnetic_order": "none"}, "notes_on_the_results": {"notes": ["The remaining notes are on the crystal's structure and ground state.", "Another structure of this formula, one from OQMD in space group C2/m, lies 23 meV per atom below the crystal."]}, "run_times": {"this_property": ["Our DFT code, r²SCAN single point with Bader charges (10 atoms, 512 k-points): 25 s on 4 vCPUs (AMD EPYC)."]}}